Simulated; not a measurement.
{"formula": "Rh3B", "space_group": "Cmcm", "property": "magnetic ordering temperature, exchange couplings and magnons", "method": {"name": "r²SCAN linear response, with a classical Monte Carlo", "program": "The DFT code and UppASD 6.0.2"}, "notes": ["The spins are turned slightly, with all the electrons free to relax, and the energy is mapped on E = −Σ J e·e over pairs of unit vectors, so a positive J favours parallel spins.", "The model leaves out anisotropy, which can hold a collinear order against a small gain.", "The Curie–Weiss temperature is much rougher than an ordering temperature, and can have the wrong sign where couplings compete.", "A coupling's neighbours are the number of such pairs that an atom of its first site has, on average.", "An element's sites are numbered as they come in the structure."], "caution": "Some of these results are doubtful; see the notes after them.", "structure": {"cell": {"a": 2.787, "b": 8.974, "c": 7.667}, "sites": [["Rh", "4c", 0, 0.0896, 0.25], ["Rh", "8f", 0, 0.3662, 0.072], ["B", "4c", 0, 0.7711, 0.25]], "relaxed_in": "r²SCAN", "starting_structure": "a calculated one, made by putting other elements into a structure from the Materials Project or the Crystallography Open Database and relaxing it with the learned potential PET-OMat"}, "values": {"curie_temperature_K": null, "mean_field_temperature_K": 294, "curie_weiss_temperature_K": 294, "model_keeps_the_order": false, "magnon_bandwidth_meV": null, "mean_spins_with_what_they_induce_μB": {"Rh1": 0.37, "Rh2": 0.46}, "chief_couplings": [{"pair": "Rh2–Rh2", "distance_Å": 2.64, "neighbours": 1, "J_meV": 8.7}, {"pair": "Rh2–Rh2", "distance_Å": 2.74, "neighbours": 1, "J_meV": 17.2}, {"pair": "Rh2–Rh2", "distance_Å": 2.74, "neighbours": 2, "J_meV": 10.8}, {"pair": "Rh2–Rh2", "distance_Å": 2.79, "neighbours": 2, "J_meV": 5.1}, {"pair": "Rh1–Rh1", "distance_Å": 2.79, "neighbours": 2, "J_meV": 5.1}, {"pair": "Rh1–Rh1", "distance_Å": 5.57, "neighbours": 2, "J_meV": -2.8}, {"pair": "Rh1–Rh2", "distance_Å": 2.8, "neighbours": 4, "J_meV": 6.2}, {"pair": "Rh1–Rh2", "distance_Å": 2.83, "neighbours": 2, "J_meV": 2.5}, {"pair": "Rh1–Rh2", "distance_Å": 2.86, "neighbours": 4, "J_meV": 4.2}]}, "ground_state": {"method": "r²SCAN", "program": "dft", "energy_above_hull_meV_per_atom": 21, "magnetic_order": "ferromagnetic"}, "notes_on_the_results": {"notes": ["In this calculation it is a metal.", "All of one atom's couplings add up to: Rh1 +56.1, Rh2 +83.3 meV. The model fades them out between 12 and 24 Å, and each sum is of the faded ones, though the chief couplings are given whole.", "Cooled in UppASD, the model ends in a spiral with a period of about 54 Å, 0.06 meV per spin below this order. That gain is 0.2% of the cooled state's energy. In that state the Rh2–Rh2 pairs at 8.01 Å that are parallel in this order have a mean cosine of +0.60, and the Rh1–Rh2 pairs at 10.81 Å that are parallel in this order have a mean cosine of +0.28.", "In a classical Monte Carlo (UppASD) the cooled state orders at 201 K, against 294 K in mean field. Since that state isn't the collinear order that was calculated, only the mean-field figure, which is nearly the same for both, is given as a value. Moments this small change their size as they turn, which the model leaves out, so the temperatures may be wrong by a factor of two or more.", "The response is on a k-mesh of 1,152 points, with a smearing of 0.1 eV.", "A metal's distant couplings converge slowly. In our test on 142 metals of up to 16 atoms, by the force theorem, a k-mesh 1.5 times as fine, with the couplings faded out by 36 Å, changed the mean-field temperature by a median 1%. It changed those stiffnesses and magnon speeds that we would give as values by a median 3%, and one in ten by over 14%, and it reversed the order's stability against small turns in 9 of the metals.", "The remaining notes are on the crystal's structure and ground state.", "DFT often gives a metal weak moments that the real one lacks, so this one's may not be real.", "The ground state leaves out spin–orbit coupling, which is strong on Rh, and can change or remove the moments, and with them the order and any gap."]}, "run_times": {"this_property": ["r²SCAN single point (8 atoms, 180 k-points, spin-polarised, light settings): 9 s on 4 vCPUs (AMD EPYC).", "r²SCAN single point with exchange couplings (8 atoms, 1,152 k-points, spin-polarised): 14 min on 8 vCPUs (Intel Xeon).", "UppASD, classical Heisenberg Monte Carlo temperature scan with the model's ground state and spin waves (6 spins and 10,882 couplings per cell, supercells of some thousands of spins): 30 min on 4 vCPUs (Intel Xeon).", "Together these used 3.9 vCPU-hours."]}}